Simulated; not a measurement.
{"formula": "Hf3Fe2In", "space_group": "P4/mmm", "property": "optical response and colour of a metal", "method": {"name": "r²SCAN", "program": "dft", "known_error": "In our tests on 21 metals, its reflectance near 633 nm missed the measured one by 4 percentage points in the median, but by 19 to 28 in copper, TiN and AuAl₂, and in an earlier test by 38 in VN."}, "notes": ["The spectrum is that of independent particles, without local fields or spin–orbit coupling. The free electrons' damping isn't calculated, but taken as 0.1 eV. The transitions between bands are smeared by 0.1 eV, and their lifetimes, which would smooth peaks and dips, are left out.", "A reflectance is a flat surface's at normal incidence, and the colour is that of its mirror reflection in daylight. They and ε are means over polarisations. The film is free-standing and has that mean ε, and the sunlight is AM1.5G. The sphere is far smaller than the wavelength, and a value for a range is a mean over photon energy.", "These are the figures of the magnetic order that is given, and can change much with that order. The plasma energy and colour can be far off if the moments are false.", "The lowest plasmon is taken as the first energy at which ε₁ rises through zero with an ε₂ under 2, or under 5 if that zero is sharp. The strongest peak of energy loss can lie far higher. Over 8 eV ε₁ often grazes zero, so the plasmon can be many eV wide, and another zero could have counted. Its energy hasn't been tested against measurement.", "The remaining notes are on the crystal's structure and ground state.", "r²SCAN puts the magnetic metals Cr, Fe and Co too low in energy beside many of their compounds, so one that has been made can seem unstable, most of all where that element is among its competing phases.", "r²SCAN can give a metal moments that are too large, or that the real one lacks, and can choose the wrong order."], "structure": {"cell": {"a": 3.232, "c": 10.276}, "sites": [["Hf", "1a", 0, 0, 0], ["Hf", "2g", 0, 0, 0.2981], ["Fe", "2h", 0.5, 0.5, 0.1599], ["In", "1d", 0.5, 0.5, 0.5]], "relaxed_in": "r²SCAN", "starting_structure": "a calculated one from the Alexandria database"}, "values": {"unscreened_plasma_energy_of_free_electrons_eV": 3.82, "least_unscreened_plasma_energy_over_polarisations_eV": 3.23, "polarisation_of_plasmon_and_onset": "across c", "lowest_plasmon_eV": 14.86, "interband_onset_eV": null, "reflectance_percent": {"450 nm": 52, "550 nm": 50, "633 nm": 50, "650 nm": 50}, "permittivity_at_633_nm": {"ε1": 10, "ε2": 22}, "interband_ε2": {"0.5 eV": 43, "0.75 eV": 30, "1 eV": 21, "1.25 eV": 20, "1.5 eV": 19, "2 eV": 22, "3 eV": 19, "5 eV": 11}, "colour_CIELAB": {"L*": 76, "a*": 0, "b*": -2, "C*": 2}, "sunlight_absorbed_by_an_opaque_piece_percent": 47, "daylight_through_a_10_nm_film_percent": 20, "width_of_hyperbolic_range_eV": 0.0, "absorption_of_a_small_sphere_in_water_um2_per_um3": {"400 to 700 nm": 11, "700 to 1350 nm": 5.4}, "mean_interband_ε2_from_800_to_2500_nm": 25}, "ground_state": {"method": "r²SCAN", "program": "dft", "energy_above_hull_meV_per_atom": 70, "magnetic_order": "ferromagnetic"}, "notes_on_the_results": {"notes": ["The free electrons' plasma energy is 3.82 eV (4.1 across c and 3.2 along c). The plasmon is given for light polarised across c, where the crystal conducts best. That polarisation's ε₁ first rises through zero at 1.05 eV, but with an ε₂ of 21 that is too damped to count as a plasmon. The lowest zero that is sharp, or has little loss, is the plasmon at 14.86 eV.", "For light polarised across c, the ε₂ of the transitions between bands is already over 1 at 0.3 eV, the lowest energy that is looked at, so no onset is given. A clear window, in which it stays under 1 just above the plasmon, is looked for only where the plasmon lies under 5 eV.", "At 633 nm, depending on the polarisation, it reflects 49% across c and 53% along c, a contrast of 4 points.", "The absorption of a small sphere of it in water has no strong, clear peak between 0.5 and 5 eV, but rises to 48 μm² per μm³ by 5 eV. The sphere's plasmon needs ε₁ near −3.5 and a small ε₂.", "From 0.64 eV to 1.04 eV, ε₁ is negative for one polarisation and positive for another, and that is the widest of several such stretches. But to count as hyperbolic it has to be larger in size than ε₂ in both, and no such range is 0.05 eV wide. Within that stretch it comes nearest at 0.93 eV, where ε is −6.4 + 24i across c and 7.0 + 26i along c."]}, "run_times": {"this_property": ["r²SCAN single point with independent-particle optics (6 atoms, 968 k-points, 484-point k-mesh for the optics, 123 bands, k·p interpolation between the k-points, spin-polarised): 2.2 min on 4 vCPUs (AMD EPYC)."]}}